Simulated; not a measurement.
{"formula": "Co2SbTe3", "space_group": "Pm", "property": "Bader charges", "method": {"name": "r²SCAN, with Bader's analysis of the density", "program": "our DFT code", "known_error": "In our tests on over 100 crystals, our DFT code's and VASP's mean charges of an element differed by 0.01 e in the median, and by about 0.3 e at most, in perchlorates, where our DFT code's match a calculation with all the electrons."}, "notes": ["Sites are numbered by element in the order of the structure's list, and are given only where an element's atoms differ by 0.05 e or more.", "A Bader charge is not an oxidation state: in a salt it's usually smaller, and in an alloy it also counts how the atoms share the space.", "Our own script averages the atoms' charges, and gives any maximum of the density on a bond between two like atoms of a non-metal or metalloid to those atoms.", "Electrons between the atoms, as in an electride, count as an atom's unless the density has a maximum there.", "The values leave out spin–orbit coupling.", "The remaining notes are on the crystal's structure and ground state.", "r²SCAN can give a metal moments that are too large, or that the real one lacks, and can choose the wrong order."], "values": {"mean_charges_e": {"Co": 0.09, "Sb": 0.22, "Te": -0.13}, "charges_of_unlike_sites_e": {"Co1": 0.14, "Co2": 0.04, "Te1": -0.21, "Te2": -0.1, "Te3": -0.09}, "mean_basin_volumes_Å3": {"Co": 12.8, "Sb": 24.4, "Te": 26.5}}, "structure": {"cell": {"a": 5.285, "b": 3.911, "c": 6.265, "beta": 90.42}, "sites": [["Co", "1a", 0, 0, 0], ["Co", "1b", 0.499, 0.5, 0.5009], ["Sb", "1a", 0.7722, 0, 0.3634], ["Te", "1a", 0.2174, 0, 0.632], ["Te", "1b", 0.2775, 0.5, 0.1408], ["Te", "1b", 0.7214, 0.5, 0.8605]], "relaxed_in": "r²SCAN", "starting_structure": "a calculated one from the Open Quantum Materials Database"}, "ground_state": {"method": "r²SCAN", "program": "our DFT code", "energy_above_hull_meV_per_atom": 8, "magnetic_order": "ferromagnetic"}, "run_times": {"this_property": ["Our DFT code, r²SCAN single point with Bader charges (6 atoms, 672 k-points, spin-polarised): 88 s on 16 vCPUs (AMD EPYC)."]}}